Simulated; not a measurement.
{"property": "adsorption energy beyond DFT", "adsorbate": "AcOH", "adsorbate_name": "acetic acid", "adsorbate_formula": "C2H4O2", "surface": "Mo(110), with half a layer of O in threefold hollows (2×1)", "series": ["Adsorption of the carboxylic acids, RCOOH, on Mo(110), with half a layer of O in threefold hollows (2×1), changing the group R", "Adsorption of AcOH on metals with adsorbed O, changing the metal, with its usual cover of O", "Adsorption of AcOH on the metals, nitrides and oxides that meet in selective deposition, changing the surface"], "definition": "The energy of the slab with one adsorbate, less those of the relaxed clean slab and the free adsorbate, so that a negative one means binding. It has no zero-point, thermal or spin–orbit term.", "slab": "The slab was cut from the bulk crystal, with 4 atomic layers. The lowest 2 are held at the bulk's places. Its cell has 64 Mo and 8 O, and one adsorbate on one side, which is 0.89 per nm².", "structures": "A value beyond DFT is from single points in our DFT code on r²SCAN+rVV10's lattice and structures, and not at its own minimum. The structure with the adsorbate is the lowest found in which it stays whole, from poses that learned potentials proposed. 1 of its O is bonded to 2 Mo of the surface. It donates 1 hydrogen bond.", "methods": {"RPA": "Exact exchange and the RPA's correlation on PBEsol's orbitals, with PAW, cutoffs of 570 eV for the orbitals and 200 eV for the response, and our DFT code's own corrections for that cutoff and for the mesh. It takes the whole slab, without spin, in a cell 24 Å high, with a shifted 2×2 mesh, and the free adsorbate in a box. The slab has Fermi–Dirac smearing of 0.1 eV.", "the functionals": "Plane-wave PAW DFT in our DFT code, with a dipole correction and Gaussian smearing of 0.2 eV, extrapolated to none. r²SCAN+rVV10 relaxed the slabs at a cutoff of 570 eV with a Γ-centred 3×3 mesh. rev-vdW-DF2 and vdW-DF2 each relaxed the lowest structure and its references again, with no search of its own (so a looser form may be lower in it) and with the slab scaled to its own lattice, at 510 eV (570 for vdW-DF2). VASP 6.6.1 repeated the main single points at 600 eV, from two starts of the spins and with a free moment. In at least one of VASP's single points the second start didn't finish, so the first was taken. The free adsorbate is in a box, at Γ with 0.01 eV of smearing. Our DFT code's cutoffs are the middle of a smooth edge, and its single points have its search for lower electronic states. The slab's runs have no spin."}, "known_errors": {"beyond DFT": "This sort of face and adsorbate is unchecked against measurements. Against 16 measured energies of NH₃ and small organic molecules on Cu, Ag, Au and Pt, RPA erred by 0.12 eV (18%) on average, and missed our marks for changes between like cases; r²SCAN+rVV10 erred by 0.22 eV (31%) in the same cases. In tests of convergence alone, a finer mesh or a higher response cutoff moved the RPA by 0.01 eV (1%) on average.", "the functionals": "This sort of face wasn't checked against measurements. On others r²SCAN+rVV10 mostly bound small adsorbates too strongly, with mean errors of 23% for atoms, radicals and CO on bare metals, 31% for other molecules there and 41% on bare conducting compounds. Against the RPA on its own structures, on Cu, Ru, Mo and TiN, r²SCAN+rVV10 bound molecules more strongly by 0.42 eV on average (44%, in 38 cases), and atoms and radicals by 0.45 eV (12%, in 17). rev-vdW-DF2 did so by 21% and 13%. In 70 random cases, two searches that were at least as thorough as this one differed by over 0.05 eV in five (by up to 1.2 eV, or about 50%), and in a sixth only one of them found a minimum with the molecule whole. So a lower structure is missed in a few per cent or more. In 25 cases, 1.3 to 2 times the area moved the energy by 0.02 eV on average (1%), and 0.19 at most. On ten metallic faces two more held layers moved CO's and O's energies by 0.06 eV on average (2%), and by 0.13 at most."}, "notes": ["The pattern of O is borrowed from W(110)."], "adsorption_energy_eV": {"RPA": -1.16, "r²SCAN+rVV10": -1.48, "rev-vdW-DF2": -1.29, "vdW-DF2": -1.0}, "agreement": "All the methods agree on the sign.", "structure": {"about": "In Å, from the slab's nearest atom, with z along the outward normal.", "cell_ang": [[10.891, 0.0, 0.0], [-3.63, 10.268, 0.0], [0.0, 0.0, 29.0]], "adsorbate": ["C -3.61 -0.13 2.71", "C -2.47 -0.25 1.78", "O -2.65 -0.68 0.60", "O -1.30 0.12 2.16", "H -4.15 0.79 2.45", "H -3.26 -0.06 3.74", "H -4.30 -0.96 2.56", "H -0.65 0.08 1.36"], "nearest_atoms_of_the_slab": ["O 0.00 0.00 0.00", "Mo -1.47 -0.91 -1.21", "Mo -4.09 -0.93 -1.19", "O -4.62 -2.62 -0.09", "O -0.97 2.54 -0.09", "O -5.52 0.00 -0.08", "Mo -2.39 1.78 -1.32", "Mo 0.46 1.61 -1.22", "O 0.85 -2.58 -0.08", "Mo 1.37 -0.95 -1.20", "Mo -3.20 -3.53 -1.22", "Mo -5.00 1.62 -1.22", "O -6.42 2.56 -0.09", "Mo -0.58 -3.39 -1.27"]}, "run_times": ["the RPA on PBEsol's orbitals, in our DFT code, 2 runs (72 to 80 atoms): 219 to 247 s each on one H200.", "the RPA on PBEsol's orbitals, for the free adsorbate, in our DFT code (8 atoms): 24 s on one H100."]}